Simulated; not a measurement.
{"formula": "BaTa2F11", "space_group": "Ibam", "property": "electric field gradients and quadrupole couplings", "method": {"name": "r²SCAN", "program": "dft", "known_error": "In our tests on 74 crystals, none a known magnet or with a U, 83 quadrupole couplings lay typically 10% from the measured ones, but small ones can be far off, and in four salts with nearly degenerate d orbitals Fe's Mössbauer splittings were mostly 1.6 to 3 times too large."}, "notes": ["The gradients are for atoms at rest. Vzz is the tensor's principal value of largest size. A coupling is the size of eQVzz/h, for the isotope's tabulated quadrupole moment Q (Stone, IAEA, INDC(NDS)-0833, 2021). A site's number counts its element's sites in the structure's order.", "Spin–orbit coupling is left out, which can move the gradients at and beside Ta. In our tests it moved some heavy elements' by next to nothing, and Bi's in Bi₂Se₃ by over half.", "The gradients are those of the magnetic state, whose order, uneven filling of the orbitals or slight distortion can give a site a gradient or an asymmetry that the structure's symmetry forbids. Where it makes a site's atoms differ, the largest is given. An NQR line leaves out the hyperfine field of that order, which would split it.", "The remaining notes are on the crystal's structure and ground state.", "Without a U, r²SCAN can turn an insulating oxide or halide with moments into a metal.", "r²SCAN can give a metal moments that are too large, or that the real one lacks, and can choose the wrong order."], "caution": "Some of these results are doubtful; see the notes after them.", "values": {"sites": {"Ba": {"Vzz_1e21_V_per_m2": -5.05, "asymmetry": 0.93, "Vzz_axis": "along c", "isotope": "137Ba", "quadrupole_coupling_size_MHz": 28.8, "highest_NQR_line_MHz": 16.4}, "Ta": {"Vzz_1e21_V_per_m2": 26.8, "asymmetry": 0.78, "isotope": "181Ta", "quadrupole_coupling_size_MHz": 2057, "highest_NQR_line_MHz": 412}, "F1": {"Vzz_1e21_V_per_m2": 14.4, "asymmetry": 0.28}, "F2": {"Vzz_1e21_V_per_m2": 14.5, "asymmetry": 0.09}, "F3": {"Vzz_1e21_V_per_m2": 7.41, "asymmetry": 0.63}, "F4": {"Vzz_1e21_V_per_m2": 7.5, "asymmetry": 0.37}}}, "structure": {"cell": {"a": 7.677, "b": 10.112, "c": 12.161}, "sites": [["Ba", "4a", 0, 0, 0.25], ["Ta", "8j", 0.1288, 0.3211, 0], ["F", "4d", 0.5, 0, 0], ["F", "8j", 0.1387, 0.7165, 0], ["F", "16k", 0.0943, 0.197, 0.1199], ["F", "16k", 0.2472, 0.0765, 0.3897]], "relaxed_in": "r²SCAN", "starting_structure": "a calculated one from the Alexandria database"}, "ground_state": {"method": "r²SCAN", "program": "dft", "energy_above_hull_meV_per_atom": 81, "magnetic_order": "ferromagnetic", "kind_of_order_is_decided_in_this_method": false}, "notes_on_the_results": {"notes": ["At Ta, F1, F2, F3 and F4, a coarser mesh of k-points may change the gradient by up to a quarter, or by 0.04 × 10²¹ V/m² where it is small.", "Where the asymmetry is near 1, Vzz's sign and axis say little.", "The remaining notes are on the crystal's structure and ground state.", "The magnetic order is undecided, since the lowest states are too close to rank with confidence."]}, "run_times": {"this_property": ["r²SCAN single point with electric field gradients, 2 runs (28 atoms, spin-polarised): 36 s (144 k-points) and 55 s (256 k-points) on 16 vCPUs (AMD EPYC)."]}}